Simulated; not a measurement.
{"formula": "Br2Cl", "space_group": "Cmcm", "property": "relaxed structure and formation energy", "method": {"name": "r²SCAN+rVV10", "program": "dft", "known_error": "On crystals of molecules or chains in our tests, it missed measured formation enthalpies by 0.07 eV per atom and volumes by 3% on average. Its competing phases and elements may have used any of our builds. Put on one zero, their energies agreed within 0.13 meV per atom in nine of ten, but about one magnetic run in fifty ended in another state."}, "notes": ["The hull is built from a list of measured and predicted phases of these elements, in the same method. Most of those were relaxed by a learned potential and then loosely by DFT, which in a few left the potential's cell as it was.", "The states at the Fermi level are averaged over about 0.1 eV.", "A label such as Br1 counts that element's sites, in the structure's order.", "The formation energy is relative to solid Br₂ and Cl₂ molecules."], "caution": "Some of these results are doubtful; see the notes after them.", "values": {"formation_energy_eV_per_atom": 0.029, "energy_above_hull_meV_per_atom": 122, "cohesive_energy_eV_per_atom": 1.4, "band_gap_eV": 0.0, "states_at_fermi_level_per_eV_per_atom": 0.36, "unenhanced_sommerfeld_coefficient_mJ_per_K2_per_mol_of_atoms": 0.84, "density_g_per_cm3": 3.54, "volume_Å3_per_atom": 30.54, "magnetic_order": "none", "dimensions_of_bonding": 1, "is_polar": false, "nearest_neighbours_Å": {"Br–Cl": 2.43, "Br–Br": 2.5}, "neighbours": {"Br1": "2 Br at 2.50 Å (142° apart)", "Br2": "2 Cl at 2.43 Å (153° apart)", "Cl": "2 Br at 2.43 Å (153° apart)"}, "lowest_mixture_of_other_formulas": [{"formula": "Br7Cl3", "space_group": "Pm", "share_of_atoms": 0.556, "formation_energy_eV_per_atom": -0.082, "structure_is_from": "our own calculations"}, {"formula": "Br5Cl3", "space_group": "Pm", "share_of_atoms": 0.444, "formation_energy_eV_per_atom": -0.101, "structure_is_from": "our own calculations"}], "energy_above_that_mixture_meV_per_atom": 120}, "structure": {"cell": {"a": 3.872, "b": 20.052, "c": 4.719}, "sites": [["Br", "4c", 0, 0.0203, 0.25], ["Br", "4c", 0, 0.3456, 0.25], ["Cl", "4c", 0, 0.6827, 0.25]], "relaxed_in": "r²SCAN+rVV10", "before_relaxation": {"source": "a calculated one from the Alexandria database", "space_group": "Cmcm", "cell": {"a": 4.658, "b": 23.717, "c": 4.724}, "sites": [["Br", "4c", 0, 0.0162, 0.25], ["Br", "4c", 0, 0.3451, 0.25], ["Cl", "4c", 0, 0.682, 0.25]]}}, "notes_on_the_results": {"notes": ["DFT reaches this structure both by itself and after a learned potential has taken the relaxation's first steps. No distortion of lower symmetry was looked for, except any that an order of spins or orbitals brings, so the crystal may be unstable against one.", "The strongest bonds, judged by their lengths, form chains, and the shortest contact between those is Br–Cl at 3.79 Å.", "The crystal lies 122 meV per atom above another structure of this formula, one from our own calculations in space group P-1. That structure has a formation energy of −0.093 eV per atom and 29.1 Å³ per atom, and is listed with 24 atoms in its primitive cell. On its own mesh of k-points, that structure's gap is 1.7 eV in r²SCAN+rVV10.", "No lower state came from starting with parallel or opposed spins.", "In our runs, under 1% of the halogen-rich crystals that began from a measured structure were metals without moments. So the real crystal may distort, split its valences or take moments, and have a gap, though HSE06 seldom opened one in such a metal's own structure."]}, "run_times": {"relaxation_and_ground_state": ["The learned potential PET-MAD, first guess at the structure, which DFT may not use (6 atoms): 11 s on 4 vCPUs (AMD EPYC).", "r²SCAN+rVV10 single point, 10 runs (6 atoms): from 9 s (192 k-points, light settings) to 18 s (120 k-points, spin-polarised, light settings) on 4 vCPUs (Intel Xeon), summing to 2.5 min.", "r²SCAN+rVV10 single point (12 atoms, 96 k-points, spin-polarised, light settings): 12 s on 16 vCPUs (Intel Xeon).", "r²SCAN+rVV10 relaxation, 7 runs (6 atoms): from 11 s (200 k-points, 11 steps) to 54 s (216 k-points, spin-polarised, 21 steps) on 16 vCPUs, summing to 3.1 min.", "r²SCAN+rVV10 single point with band energies (6 atoms, 280 k-points, bands at 227 k-points): 11 s on 16 vCPUs (Intel Xeon).", "Together these used 67 vCPU-minutes."]}}